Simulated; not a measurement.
{"material": "YS on β-Ga₂O₃(100)", "family": "contacts to zinc oxide and gallium oxide", "design": {"semiconductor": "beta-Ga2O3", "face": "(100)", "contact": "YS"}, "name": "YS on β-Ga₂O₃(100)", "semiconductor": "beta-Ga2O3", "semiconductor_face": "(100)", "contact": "YS", "contact_structure": "relaxed from COD 1539528", "contact_space_group": "Fm-3m", "spin": "none, so any magnetic order is left out", "terminating_element": null, "segregated_element": null, "method": "Periodic cells of alternating semiconductor and contact, each with two interfaces and its own orientation of the contact, which takes the strain. The learned potential PET-MAD chose each cell's endings and arrangement. The DFT code then relaxed all but the semiconductor's middle in r²SCAN (PAW, 480 eV). A barrier joins r²SCAN's Fermi level to the bulk's HSE06 band edges through the electrostatic potential in that middle. It and the interface energy are means of the cell's two interfaces. The interface energy is against the bulk semiconductor and the strained contact, whose strain energy is the learned potential's, at the chemical potentials given, which are in the middle of any range that is left free, and against the pure element for any added atoms. That with no reservoir has each cell at the potentials that favour it least, of those that the two crystals allow. A relaxation has settled once its forces are under 0.12 eV/Å and the next step promises under 0.03 eV, or once they are under 0.35 eV/Å and two steps have gained under 0.03 eV.", "check_against_measurements": {"summary": "This method failed its comparison with measurements on such contacts. Against published electron barriers of 28 contacts on ZnO and β-Ga₂O₃, it was 0.57 eV off (root mean square), and 0.28 eV too low on average. The difference between two contacts was 0.75 eV off, which is worse than the 0.25 eV of predicting none, as it makes barriers vary with the metal far more than measured ones do. Compounds and interface energies are unchecked. That comparison came before the search was made to favour stoichiometric faces, and a rerun of most of its cases was still worse than predicting none. The calculated gaps of ZnO and β-Ga₂O₃ are only 2.50 and 4.19 eV, against a measured 3.35 (as quoted in Allen's thesis, University of Canterbury, 2008) and 4.88 (as quoted by Mock et al., Physical Review B 96, 245205, 2017), so hole barriers are probably too low. So these values are this method's, and aren't known to be a real contact's.", "properties": {}}, "notes": ["every interface is clean and at 0 K; the search lets the outer 3 to 4 Å of each crystal mix, which for a reactive metal can take up most or all of the contact, as that may be only 11 Å thick", "the search is short and can miss the lowest arrangement, and the barriers have no image lowering or band bending", "the k-mesh is shifted to leave out the zone's centre, so states at a band's very edge aren't sampled; a negative barrier means that the Fermi level lies in the band, and its size is rough", "in choosing the cells, any more or less O than a stoichiometric face has was priced at whichever end of the semiconductor's range of chemical potentials favours it least"], "caution": "Some of these results are doubtful; see the notes after them.", "electron_barrier_eV": 0.06, "hole_barrier_eV": 4.13, "hse06_band_gap_eV": 4.19, "interface_energy_J_per_m2": -2.9, "interface_energy_with_no_reservoir_J_per_m2": -0.78, "values_are": "means over the cells", "cells_without_a_result": 0, "barrier_standard_error_eV": 0.28, "barrier_standard_error_is": "from the difference between a cell's two interfaces", "chemical_potentials_against_the_elements_eV": {"Ga": -2.61, "O": -1.74, "Y": -2.28, "S": -2.28}, "cells": [{"contact_face": "(100)", "contact_strains_percent": [-1.6, -6.0], "area_angstrom2": 70.6, "formula": "Ga68O112S25Y24", "electron_barrier_eV": 0.19, "hole_barrier_eV": 3.99, "interface_energy_J_per_m2": -3.52, "rough_electron_barriers_at_the_semiconductors_upper_and_lower_faces_from_the_field_in_its_middle_eV": [0.71, -0.32], "k_mesh": [4, 4, 1], "largest_force_eV_per_angstrom": 0.083, "relaxation_settled": true, "thickest_mixed_layer_angstrom": 1.1, "contact_atoms": 49, "contact_atoms_over_3.6_angstrom_from_the_semiconductors": 30, "structure_from_the_learned_potential": {"lattice_angstrom": [[6.077, 5.808, 0.0], [-6.077, 5.808, 0.0], [-3.208, -1.914, 43.551]], "species": ["S", "S", "S", "S", "S", "Y", "Y", "Y", "Y", "Y", "S", "S", "S", "S", "S", "Y", "Y", "Y", "O", "O", "Y", "O", "Ga", "O", "O", "O", "O", "Ga", "O", "Ga", "O", "O", "O", "O", "O", "O", "Ga", "O", "O", "Ga", "Ga", "Ga", "Ga", "Ga", "Ga", "Ga", "O", "O", "O", "O", "O", "O", "O", "O", "Ga", "Ga", "Ga", "Ga", "Ga", "Ga", "Ga", "Ga", "O", "O", "O", "O", "O", "O", "O", "O", "O", "O", "O", "O", "O", "O", "O", "O", "Ga", "Ga", "Ga", "Ga", "Ga", "Ga", "Ga", "Ga", "O", "O", "O", "O", "O", "O", "O", "O", "Ga", "Ga", "Ga", "Ga", "Ga", "Ga", "Ga", "Ga", "O", "O", "O", "O", "O", "O", "O", "O", "O", "O", "O", "O", "O", "O", "O", "O", "Ga", "Ga", "Ga", "Ga", "Ga", "Ga", "Ga", "Ga", "O", "O", "O", "O", "O", "O", "O", "O", "Ga", "Ga", "Ga", "Ga", "Ga", "Ga", "Ga", "Ga", "O", "O", "O", "O", "O", "O", "O", "O", "O", "O", "O", "O", "O", "O", "O", "O", "Ga", "Ga", "Ga", "Ga", "Ga", "Ga", "Ga", "Ga", "O", "O", "O", "O", "O", "O", "O", "O", "Ga", "Ga", "Ga", "Ga", "O", "Ga", "Ga", "Ga", "O", "O", "O", "O", "O", "Ga", "O", "O", "O", "Ga", "O", "O", "O", "Y", "Y", "O", "O", "Y", "O", "Y", "O", "Y", "S", "S", "Y", "S", "S", "S", "Y", "Y", "Y", "Y", "S", "S", "S", "S", "S", "Y", "Y", "Y", "Y", "Y", "S", "S", "S", "S", "S"], "cartesian_positions_angstrom": [[-2.902, 7.029, -18.757], [0.853, 5.905, -18.777], [4.407, 4.798, -18.766], [-0.505, 2.358, -18.589], [2.0, 9.284, -18.611], [-1.668, 4.732, -17.926], [2.021, 3.545, -17.955], [-0.475, 8.185, -17.937], [-5.303, 5.888, -17.751], [3.205, 7.037, -17.491], [-0.98, 6.386, -15.971], [0.03, 9.894, -15.912], [2.589, 5.082, -15.819], [1.377, 1.887, -15.826], [-2.216, 3.187, -15.69], [0.278, 4.182, -14.662], [-4.387, 4.209, -13.727], [4.408, 4.398, -13.643], [-0.046, 0.192, -13.265], [-3.344, 5.946, -13.249], [-1.463, 6.923, -13.256], [0.414, 5.81, -13.24], [1.454, 1.496, -13.077], [-3.074, 8.616, -12.963], [3.297, 6.049, -12.996], [-0.02, 2.812, -12.934], [0.011, 8.678, -12.922], [-1.442, 1.544, -12.885], [2.961, 8.503, -12.765], [1.731, 6.945, -12.721], [1.493, 1.609, -11.078], [-1.525, 10.068, -11.08], [1.516, 10.059, -11.051], [-1.515, 7.389, -11.017], [-1.461, 1.653, -10.955], [-1.509, 4.292, -10.952], [3.019, 2.981, -10.913], [1.481, 7.353, -10.909], [1.534, 4.241, -10.9], [-0.016, 8.786, -10.886], [0.015, 3.083, -10.821], [-3.01, 3.071, -10.804], [-4.569, 5.839, -10.062], [4.571, 5.817, -10.034], [-1.529, 5.856, -9.954], [1.52, 5.771, -9.885], [0.008, 0.033, -9.02], [-3.079, 5.862, -9.002], [3.087, 5.87, -8.977], [-3.023, 8.689, -8.963], [-0.004, 8.724, -8.957], [-0.021, 5.876, -8.937], [-3.044, 2.904, -8.915], [0.006, 2.892, -8.906], [-1.518, 8.727, -7.879], [1.543, 2.913, -7.876], [1.502, 8.731, -7.863], [-1.516, 2.92, -7.851], [0.002, 11.547, -7.044], [-3.051, 5.741, -7.034], [3.054, 5.738, -7.023], [-0.005, 5.732, -7.007], [1.534, 4.534, -7.025], [4.566, 4.523, -7.0], [-1.532, 4.532, -6.993], [-4.565, 4.528, -6.992], [-4.555, 7.145, -6.896], [-1.526, 7.151, -6.896], [1.52, 7.149, -6.896], [4.563, 7.143, -6.89], [-3.038, 5.961, -5.062], [0.0, 0.152, -5.065], [0.003, 5.958, -5.06], [3.038, 5.959, -5.062], [-3.038, 8.578, -4.931], [0.0, 2.77, -4.931], [0.0, 8.578, -4.931], [3.038, 8.578, -4.931], [-1.519, 7.369, -4.864], [1.519, 1.561, -4.864], [1.519, 7.369, -4.864], [-1.519, 1.561, -4.864], [-3.038, 4.38, -4.054], [0.0, 10.188, -4.054], [0.0, 4.38, -4.054], [3.038, 4.38, -4.054], [-1.519, 4.423, -3.02], [-4.557, 4.423, -3.02], [1.519, 4.423, -3.02], [4.557, 4.423, -3.02], [-1.519, 7.234, -2.931], [-4.557, 7.234, -2.931], [1.519, 7.234, -2.931], [4.557, 7.234, -2.931], [0.0, 7.276, -1.897], [-3.038, 7.276, -1.897], [3.038, 7.276, -1.897], [0.0, 1.469, -1.897], [-1.519, 4.288, -1.087], [1.519, 10.096, -1.087], [1.519, 4.288, -1.087], [-1.519, 10.096, -1.087], [0.0, 3.079, -1.02], [-3.038, 3.079, -1.02], [3.038, 3.079, -1.02], [0.0, 8.886, -1.02], [0.0, 5.69, -0.913], [-3.038, 5.69, -0.913], [3.038, 5.69, -0.913], [0.0, 11.498, -0.913], [-1.519, 4.504, 0.913], [-4.557, 4.504, 0.913], [1.519, 4.504, 0.913], [4.557, 4.504, 0.913], [-1.519, 7.116, 1.02], [-4.557, 7.116, 1.02], [1.519, 7.116, 1.02], [4.557, 7.116, 1.02], [0.0, 5.907, 1.087], [-3.038, 5.907, 1.087], [3.038, 5.907, 1.087], [0.0, 0.099, 1.087], [-1.519, 2.918, 1.897], [1.519, 8.726, 1.897], [1.519, 2.918, 1.897], [-1.519, 8.726, 1.897], [0.0, 2.961, 2.931], [-3.038, 2.961, 2.931], [3.038, 2.961, 2.931], [0.0, 8.769, 2.931], [0.0, 5.772, 3.02], [-3.038, 5.772, 3.02], [3.038, 5.772, 3.02], [0.0, 11.58, 3.02], [1.519, 5.814, 4.054], [-1.519, 5.814, 4.054], [4.557, 5.814, 4.054], [-4.557, 5.814, 4.054], [0.0, 2.826, 4.864], [3.038, 8.634, 4.864], [-3.038, 8.634, 4.864], [0.0, 8.634, 4.864], [1.519, 1.616, 4.931], [-1.519, 1.616, 4.931], [-1.519, 7.424, 4.931], [1.519, 7.424, 4.931], [1.518, 4.234, 5.048], [-1.517, 4.236, 5.056], [-1.518, 10.04, 5.051], [1.516, 10.04, 5.051], [3.039, 3.035, 6.886], [0.002, 3.05, 6.873], [-3.046, 3.057, 6.872], [0.006, 8.85, 6.892], [-3.042, 5.68, 6.97], [3.035, 5.66, 6.964], [0.015, 11.464, 6.984], [-0.013, 5.671, 7.008], [1.511, 4.461, 7.007], [4.562, 4.454, 7.016], [-1.534, 4.466, 7.04], [-4.547, 4.452, 7.044], [3.021, 7.275, 7.833], [-3.053, 7.266, 7.89], [0.041, 1.466, 7.846], [-0.005, 7.28, 7.898], [-1.512, 1.489, 8.838], [1.533, 7.306, 8.92], [-1.535, 7.302, 8.949], [1.506, 4.293, 8.929], [-4.561, 7.284, 8.965], [-1.505, 10.127, 8.949], [-1.56, 4.342, 8.991], [-4.52, 4.374, 9.009], [3.032, 4.229, 9.916], [-0.006, 4.408, 9.943], [0.009, 10.272, 9.969], [-3.036, 4.329, 10.098], [0.042, 5.971, 10.882], [-1.515, 7.234, 10.88], [4.548, 7.271, 10.727], [1.534, 7.256, 10.89], [-0.067, 0.232, 10.92], [3.059, 5.848, 10.904], [0.051, 8.682, 10.951], [3.099, 8.497, 10.962], [-3.105, 8.564, 11.01], [-4.574, 7.238, 10.98], [-0.049, 2.855, 11.036], [-3.034, 5.908, 11.123], [-1.298, 7.372, 12.785], [-0.019, 8.737, 12.87], [1.543, 7.305, 12.892], [1.307, 1.325, 13.039], [4.421, 7.129, 13.345], [3.01, 5.394, 13.07], [-0.088, 3.13, 13.282], [1.352, 10.0, 13.365], [-1.287, 10.054, 13.393], [-2.817, 6.165, 13.541], [-1.864, 4.268, 13.661], [2.803, 8.595, 14.196], [1.542, 4.254, 14.16], [-0.017, 11.542, 14.26], [-0.447, 2.396, 16.002], [-2.717, 7.586, 16.13], [1.74, 3.978, 16.193], [4.117, 5.259, 16.44], [-4.428, 4.343, 16.324], [0.508, 6.38, 16.748], [-0.555, 8.891, 17.32], [-3.64, 6.15, 18.174], [-1.369, 1.442, 18.265], [0.133, 5.419, 19.111], [1.094, 2.753, 19.157], [0.098, 10.964, 19.307], [-2.25, 4.02, 19.249], [-1.487, 7.547, 19.553], [2.557, 6.417, 19.683], [-1.243, 7.428, 22.174], [-2.475, 3.905, 21.892], [2.439, 6.275, 22.208], [1.264, 2.764, 21.869], [-0.065, 10.893, 21.924], [-1.172, 1.644, 22.45], [3.628, 3.932, 22.562], [-3.685, 6.234, 22.43], [1.185, 8.613, 22.534], [-0.004, 5.095, 22.014]]}, "structure_relaxed_in_r2scan": {"lattice_angstrom": [[6.077, 5.808, 0.0], [-6.077, 5.808, 0.0], [-3.193, -1.891, 43.419]], "species": ["S", "S", "S", "S", "S", "Y", "Y", "Y", "Y", "Y", "S", "S", "S", "S", "S", "Y", "Y", "Y", "O", "O", "Y", "O", "Ga", "O", "O", "O", "O", "Ga", "O", "Ga", "O", "O", "O", "O", "O", "O", "Ga", "O", "O", "Ga", "Ga", "Ga", "Ga", "Ga", "Ga", "Ga", "O", "O", "O", "O", "O", "O", "O", "O", "Ga", "Ga", "Ga", "Ga", "Ga", "Ga", "Ga", "Ga", "O", "O", "O", "O", "O", "O", "O", "O", "O", "O", "O", "O", "O", "O", "O", "O", "Ga", "Ga", "Ga", "Ga", "Ga", "Ga", "Ga", "Ga", "O", "O", "O", "O", "O", "O", "O", "O", "Ga", "Ga", "Ga", "Ga", "Ga", "Ga", "Ga", "Ga", "O", "O", "O", "O", "O", "O", "O", "O", "O", "O", "O", "O", "O", "O", "O", "O", "Ga", "Ga", "Ga", "Ga", "Ga", "Ga", "Ga", "Ga", "O", "O", "O", "O", "O", "O", "O", "O", "Ga", "Ga", "Ga", "Ga", "Ga", "Ga", "Ga", "Ga", "O", "O", "O", "O", "O", "O", "O", "O", "O", "O", "O", "O", "O", "O", "O", "O", "Ga", "Ga", "Ga", "Ga", "Ga", "Ga", "Ga", "Ga", "O", "O", "O", "O", "O", "O", "O", "O", "Ga", "Ga", "Ga", "Ga", "O", "Ga", "Ga", "Ga", "O", "O", "O", "O", "O", "Ga", "O", "O", "O", "Ga", "O", "O", "O", "Y", "Y", "O", "O", "Y", "O", "Y", "O", "Y", "S", "S", "Y", "S", "S", "S", "Y", "Y", "Y", "Y", "S", "S", "S", "S", "S", "Y", "Y", "Y", "Y", "Y", "S", "S", "S", "S", "S"], "cartesian_positions_angstrom": [[-2.904, 7.034, -18.66], [0.863, 5.907, -18.707], [4.392, 4.794, -18.716], [-0.487, 2.363, -18.484], [2.009, 9.279, -18.54], [-1.67, 4.733, -17.936], [2.029, 3.549, -17.934], [-0.47, 8.181, -17.954], [-5.313, 5.865, -17.81], [3.208, 7.035, -17.504], [-0.956, 6.369, -15.934], [0.022, 9.901, -15.894], [2.582, 5.101, -15.77], [1.367, 1.864, -15.708], [-2.237, 3.174, -15.606], [0.265, 4.2, -14.646], [-4.352, 4.202, -13.785], [4.409, 4.423, -13.695], [-0.069, 0.211, -13.25], [-3.341, 5.932, -13.19], [-1.473, 6.934, -13.302], [0.389, 5.809, -13.175], [1.449, 1.504, -13.184], [-3.06, 8.63, -12.944], [3.293, 6.035, -12.934], [-0.034, 2.829, -12.884], [0.029, 8.683, -12.91], [-1.454, 1.548, -12.885], [2.95, 8.496, -12.734], [1.724, 6.938, -12.714], [1.498, 1.616, -11.076], [-1.522, 10.059, -11.039], [1.514, 10.05, -10.994], [-1.508, 7.395, -11.002], [-1.466, 1.654, -10.933], [-1.511, 4.282, -10.908], [3.02, 2.97, -10.944], [1.479, 7.354, -10.888], [1.54, 4.234, -10.864], [-0.017, 8.788, -10.903], [0.025, 3.07, -10.852], [-3.014, 3.069, -10.801], [-4.569, 5.856, -10.07], [4.567, 5.816, -10.032], [-1.53, 5.862, -9.958], [1.517, 5.774, -9.883], [0.008, 0.042, -9.006], [-3.079, 5.868, -8.989], [3.082, 5.87, -8.96], [-3.023, 8.691, -8.955], [-0.003, 8.722, -8.944], [-0.024, 5.872, -8.922], [-3.042, 2.904, -8.898], [0.008, 2.898, -8.903], [-1.52, 8.728, -7.892], [1.544, 2.916, -7.891], [1.5, 8.734, -7.871], [-1.51, 2.923, -7.863], [0.003, 11.549, -7.051], [-3.052, 5.744, -7.04], [3.055, 5.738, -7.025], [-0.006, 5.732, -7.009], [1.533, 4.532, -7.008], [4.568, 4.522, -6.99], [-1.533, 4.531, -6.978], [-4.565, 4.529, -6.98], [-4.556, 7.15, -6.883], [-1.527, 7.153, -6.88], [1.52, 7.151, -6.88], [4.565, 7.147, -6.877], [-3.038, 5.964, -5.049], [0.0, 0.156, -5.052], [0.002, 5.962, -5.048], [3.038, 5.963, -5.05], [-3.038, 8.578, -4.931], [0.0, 2.77, -4.931], [0.0, 8.578, -4.931], [3.038, 8.578, -4.931], [-1.519, 7.369, -4.864], [1.519, 1.561, -4.864], [1.519, 7.369, -4.864], [-1.519, 1.561, -4.864], [-3.038, 4.38, -4.054], [0.0, 10.188, -4.054], [0.0, 4.38, -4.054], [3.038, 4.38, -4.054], [-1.519, 4.423, -3.02], [-4.557, 4.423, -3.02], [1.519, 4.423, -3.02], [4.557, 4.423, -3.02], [-1.519, 7.234, -2.931], [-4.557, 7.234, -2.931], [1.519, 7.234, -2.931], [4.557, 7.234, -2.931], [0.0, 7.276, -1.897], [-3.038, 7.276, -1.897], [3.038, 7.276, -1.897], [0.0, 1.469, -1.897], [-1.519, 4.288, -1.087], [1.519, 10.096, -1.087], [1.519, 4.288, -1.087], [-1.519, 10.096, -1.087], [0.0, 3.079, -1.02], [-3.038, 3.079, -1.02], [3.038, 3.079, -1.02], [0.0, 8.886, -1.02], [0.0, 5.69, -0.913], [-3.038, 5.69, -0.913], [3.038, 5.69, -0.913], [0.0, 11.498, -0.913], [-1.519, 4.504, 0.913], [-4.557, 4.504, 0.913], [1.519, 4.504, 0.913], [4.557, 4.504, 0.913], [-1.519, 7.116, 1.02], [-4.557, 7.116, 1.02], [1.519, 7.116, 1.02], [4.557, 7.116, 1.02], [0.0, 5.907, 1.087], [-3.038, 5.907, 1.087], [3.038, 5.907, 1.087], [0.0, 0.099, 1.087], [-1.519, 2.918, 1.897], [1.519, 8.726, 1.897], [1.519, 2.918, 1.897], [-1.519, 8.726, 1.897], [0.0, 2.961, 2.931], [-3.038, 2.961, 2.931], [3.038, 2.961, 2.931], [0.0, 8.769, 2.931], [0.0, 5.772, 3.02], [-3.038, 5.772, 3.02], [3.038, 5.772, 3.02], [0.0, 11.58, 3.02], [1.519, 5.814, 4.054], [-1.519, 5.814, 4.054], [4.557, 5.814, 4.054], [-4.557, 5.814, 4.054], [0.0, 2.826, 4.864], [3.038, 8.634, 4.864], [-3.038, 8.634, 4.864], [0.0, 8.634, 4.864], [1.519, 1.616, 4.931], [-1.519, 1.616, 4.931], [-1.519, 7.424, 4.931], [1.519, 7.424, 4.931], [1.517, 4.227, 5.027], [-1.517, 4.228, 5.032], [-1.518, 10.035, 5.029], [1.516, 10.034, 5.031], [3.038, 3.037, 6.865], [-0.006, 3.041, 6.866], [-3.041, 3.048, 6.864], [0.005, 8.85, 6.872], [-3.043, 5.676, 6.949], [3.04, 5.669, 6.955], [0.01, 11.472, 6.979], [-0.013, 5.668, 6.979], [1.514, 4.462, 7.007], [4.562, 4.458, 7.018], [-1.533, 4.457, 7.04], [-4.548, 4.453, 7.048], [3.042, 7.272, 7.869], [-3.06, 7.261, 7.882], [0.016, 1.463, 7.887], [-0.005, 7.272, 7.89], [-1.516, 1.482, 8.903], [1.527, 7.299, 8.904], [-1.537, 7.296, 8.921], [1.506, 4.295, 8.911], [-4.559, 7.277, 8.951], [-1.506, 10.126, 8.937], [-1.562, 4.341, 8.974], [-4.521, 4.368, 8.992], [3.031, 4.226, 9.907], [-0.009, 4.391, 9.93], [0.008, 10.266, 9.96], [-3.037, 4.323, 10.089], [0.035, 5.968, 10.845], [-1.522, 7.221, 10.866], [4.545, 7.258, 10.868], [1.529, 7.246, 10.879], [-0.046, 0.218, 10.908], [3.03, 5.827, 10.903], [0.04, 8.665, 10.92], [3.075, 8.499, 10.946], [-3.098, 8.548, 10.975], [-4.565, 7.224, 10.985], [-0.025, 2.859, 11.026], [-3.029, 5.907, 11.095], [-1.298, 7.376, 12.768], [-0.033, 8.742, 12.84], [1.535, 7.297, 12.865], [1.332, 1.334, 13.01], [4.444, 7.159, 13.113], [2.985, 5.386, 13.077], [-0.064, 3.17, 13.267], [1.337, 9.992, 13.305], [-1.3, 10.073, 13.31], [-2.791, 6.204, 13.593], [-1.861, 4.291, 13.589], [2.812, 8.624, 14.113], [1.547, 4.258, 14.166], [-0.014, 11.545, 14.188], [-0.485, 2.377, 15.896], [-2.716, 7.602, 16.111], [1.722, 3.966, 16.212], [4.101, 5.274, 16.343], [-4.429, 4.373, 16.239], [0.52, 6.394, 16.718], [-0.547, 8.916, 17.289], [-3.636, 6.132, 18.159], [-1.371, 1.45, 18.222], [0.135, 5.451, 19.097], [1.071, 2.773, 19.07], [0.101, 10.975, 19.262], [-2.238, 4.022, 19.201], [-1.508, 7.559, 19.496], [2.582, 6.389, 19.623], [-1.23, 7.459, 22.13], [-2.455, 3.932, 21.877], [2.456, 6.294, 22.164], [1.27, 2.783, 21.84], [-0.039, 10.917, 21.934], [-1.169, 1.662, 22.41], [3.644, 3.958, 22.538], [-3.668, 6.261, 22.39], [1.205, 8.623, 22.496], [0.011, 5.122, 21.964]]}}, {"contact_face": "(311)", "contact_strains_percent": [-0.9, -6.2], "area_angstrom2": 70.6, "formula": "Ga69O111S21Y23", "electron_barrier_eV": -0.08, "hole_barrier_eV": 4.27, "interface_energy_J_per_m2": -2.28, "rough_electron_barriers_at_the_semiconductors_upper_and_lower_faces_from_the_field_in_its_middle_eV": [0.13, -0.29], "k_mesh": [4, 4, 1], "largest_force_eV_per_angstrom": 0.095, "relaxation_settled": true, "thickest_mixed_layer_angstrom": 1.2, "contact_atoms": 44, "contact_atoms_over_3.6_angstrom_from_the_semiconductors": 22, "structure_from_the_learned_potential": {"lattice_angstrom": [[6.077, 5.808, 0.0], [-6.077, 5.808, 0.0], [-1.331, -0.076, 41.825]], "species": ["S", "S", "S", "S", "Y", "S", "Y", "Y", "S", "O", "O", "Y", "Y", "O", "O", "O", "Y", "Ga", "O", "O", "O", "O", "O", "O", "O", "O", "O", "Ga", "Ga", "Ga", "Ga", "Ga", "Ga", "Ga", "Ga", "O", "O", "O", "O", "O", "O", "O", "O", "Ga", "Ga", "Ga", "Ga", "Ga", "Ga", "Ga", "O", "Ga", "O", "O", "O", "O", "O", "O", "O", "O", "O", "O", "O", "O", "O", "O", "O", "Ga", "Ga", "Ga", "Ga", "Ga", "Ga", "Ga", "Ga", "O", "O", "O", "O", "O", "O", "O", "O", "Ga", "Ga", "Ga", "Ga", "Ga", "Ga", "Ga", "Ga", "O", "O", "O", "O", "O", "O", "O", "O", "O", "O", "O", "O", "O", "O", "O", "O", "Ga", "Ga", "Ga", "Ga", "Ga", "Ga", "Ga", "Ga", "O", "O", "O", "O", "O", "O", "O", "O", "Ga", "Ga", "Ga", "Ga", "Ga", "Ga", "Ga", "Ga", "O", "O", "O", "O", "O", "O", "O", "O", "O", "O", "O", "O", "O", "O", "O", "O", "Ga", "Ga", "Ga", "Ga", "Ga", "Ga", "Ga", "Ga", "O", "O", "O", "O", "O", "O", "O", "O", "Ga", "Ga", "Ga", "Ga", "Ga", "O", "Ga", "Ga", "Ga", "O", "O", "O", "O", "O", "O", "O", "O", "Ga", "O", "O", "Ga", "O", "Ga", "Ga", "O", "Y", "O", "O", "Y", "Y", "O", "O", "Y", "S", "S", "S", "Y", "S", "S", "S", "Y", "Y", "Y", "S", "S", "S", "Y", "Y", "Y", "S", "S", "S", "Y", "Y", "Y", "S", "S", "S", "Y", "Y", "Y"], "cartesian_positions_angstrom": [[5.716, 5.58, -17.195], [-0.297, 7.497, -16.87], [-0.28, 3.678, -16.811], [2.972, 7.791, -15.552], [1.387, 5.549, -15.31], [-3.178, 5.631, -15.315], [0.804, 9.649, -15.353], [0.813, 1.516, -15.333], [3.014, 3.351, -15.187], [0.006, 11.314, -14.299], [-0.363, 5.636, -13.988], [-1.603, 3.831, -13.993], [-1.58, 7.34, -13.71], [-0.231, 2.298, -13.664], [0.26, 8.41, -13.599], [2.412, 5.856, -13.374], [4.565, 6.328, -13.071], [1.641, 7.423, -12.881], [3.108, 8.531, -12.653], [-1.608, 7.515, -11.304], [-1.398, 4.288, -11.155], [4.53, 4.313, -11.108], [1.588, 1.669, -11.083], [1.221, 7.376, -11.06], [-1.277, 1.481, -11.037], [1.516, 4.189, -11.003], [1.448, 10.077, -10.982], [-2.997, 3.238, -10.858], [0.069, 2.886, -10.799], [-0.052, 8.873, -10.771], [2.995, 2.995, -10.744], [-1.489, 5.919, -10.167], [-4.554, 5.911, -10.072], [1.472, 5.786, -10.053], [4.58, 5.826, -9.904], [-2.988, 5.852, -9.128], [-0.048, 5.893, -9.058], [2.994, 5.877, -9.05], [-3.021, 2.879, -9.023], [0.054, 0.027, -8.984], [-0.048, 8.706, -8.916], [0.007, 2.898, -8.914], [3.064, 2.894, -8.886], [1.531, 8.734, -7.911], [-1.527, 2.931, -7.871], [1.516, 2.93, -7.832], [-1.52, 8.74, -7.78], [-3.028, 5.752, -7.061], [-0.013, 5.758, -7.054], [3.022, 5.78, -7.036], [-4.527, 4.535, -7.072], [0.024, 11.556, -7.025], [1.511, 4.568, -7.059], [-1.527, 4.545, -7.052], [4.551, 4.581, -7.046], [1.518, 7.163, -6.947], [4.546, 7.154, -6.937], [-4.539, 7.139, -6.925], [-1.522, 7.136, -6.905], [-3.042, 5.955, -5.088], [0.003, 0.15, -5.088], [0.007, 5.958, -5.092], [3.034, 5.962, -5.084], [-3.038, 8.578, -4.931], [0.0, 2.77, -4.931], [0.0, 8.578, -4.931], [3.038, 8.578, -4.931], [-1.519, 7.369, -4.864], [1.519, 1.561, -4.864], [1.519, 7.369, -4.864], [-1.519, 1.561, -4.864], [-3.038, 4.38, -4.054], [0.0, 10.188, -4.054], [0.0, 4.38, -4.054], [3.038, 4.38, -4.054], [-1.519, 4.423, -3.02], [-4.557, 4.423, -3.02], [1.519, 4.423, -3.02], [4.557, 4.423, -3.02], [-1.519, 7.234, -2.931], [-4.557, 7.234, -2.931], [1.519, 7.234, -2.931], [4.557, 7.234, -2.931], [0.0, 7.276, -1.897], [-3.038, 7.276, -1.897], [3.038, 7.276, -1.897], [0.0, 1.469, -1.897], [-1.519, 4.288, -1.087], [1.519, 10.096, -1.087], [1.519, 4.288, -1.087], [-1.519, 10.096, -1.087], [0.0, 3.079, -1.02], [-3.038, 3.079, -1.02], [3.038, 3.079, -1.02], [0.0, 8.886, -1.02], [0.0, 5.69, -0.913], [-3.038, 5.69, -0.913], [3.038, 5.69, -0.913], [0.0, 11.498, -0.913], [-1.519, 4.504, 0.913], [-4.557, 4.504, 0.913], [1.519, 4.504, 0.913], [4.557, 4.504, 0.913], [-1.519, 7.116, 1.02], [-4.557, 7.116, 1.02], [1.519, 7.116, 1.02], [4.557, 7.116, 1.02], [0.0, 5.907, 1.087], [-3.038, 5.907, 1.087], [3.038, 5.907, 1.087], [0.0, 0.099, 1.087], [-1.519, 2.918, 1.897], [1.519, 8.726, 1.897], [1.519, 2.918, 1.897], [-1.519, 8.726, 1.897], [0.0, 2.961, 2.931], [-3.038, 2.961, 2.931], [3.038, 2.961, 2.931], [0.0, 8.769, 2.931], [0.0, 5.772, 3.02], [-3.038, 5.772, 3.02], [3.038, 5.772, 3.02], [0.0, 11.58, 3.02], [1.519, 5.814, 4.054], [-1.519, 5.814, 4.054], [4.557, 5.814, 4.054], [-4.557, 5.814, 4.054], [0.0, 2.826, 4.864], [3.038, 8.634, 4.864], [-3.038, 8.634, 4.864], [0.0, 8.634, 4.864], [1.519, 1.616, 4.931], [-1.519, 1.616, 4.931], [-1.519, 7.424, 4.931], [1.519, 7.424, 4.931], [1.516, 4.231, 5.07], [-1.514, 4.233, 5.067], [-1.515, 10.044, 5.07], [1.513, 10.048, 5.074], [-3.032, 3.054, 6.884], [-0.014, 8.861, 6.898], [3.035, 3.033, 6.901], [0.01, 3.033, 6.915], [3.035, 5.633, 6.987], [-0.004, 5.629, 7.015], [-3.03, 5.66, 7.012], [-0.005, 11.452, 7.084], [-4.55, 4.458, 7.034], [4.545, 4.436, 7.044], [-1.52, 4.435, 7.04], [1.519, 4.425, 7.051], [-0.029, 7.262, 7.809], [3.06, 7.259, 7.793], [-3.033, 7.267, 7.87], [0.014, 1.468, 7.908], [1.517, 7.275, 8.815], [4.533, 7.308, 8.908], [-1.51, 7.292, 8.938], [-4.527, 7.324, 8.97], [1.549, 10.148, 8.997], [-1.58, 10.085, 9.029], [-1.511, 4.33, 9.018], [1.527, 4.294, 9.045], [-0.009, 10.22, 9.937], [-3.026, 4.313, 10.043], [0.001, 4.393, 10.03], [3.017, 4.28, 10.113], [1.551, 7.196, 10.669], [-0.042, 0.207, 10.846], [-1.478, 7.205, 10.841], [4.468, 7.162, 10.819], [-4.521, 7.086, 10.87], [0.07, 8.616, 10.94], [2.997, 8.505, 10.98], [2.983, 5.906, 11.022], [0.051, 5.981, 11.014], [-2.968, 5.9, 11.043], [-0.071, 2.837, 11.092], [-3.03, 8.53, 11.203], [-1.239, 7.495, 12.869], [0.287, 8.716, 12.88], [1.415, 1.44, 12.895], [4.401, 7.378, 12.928], [-0.096, 2.548, 12.955], [-0.167, 10.456, 13.375], [2.684, 8.26, 13.434], [-2.973, 8.091, 13.323], [-2.852, 4.151, 14.03], [-1.23, 5.593, 14.143], [0.206, 3.903, 14.072], [2.982, 3.833, 14.31], [4.227, 5.586, 14.404], [-4.546, 5.426, 14.583], [-2.946, 6.869, 14.818], [2.635, 7.055, 14.944], [1.528, 3.382, 15.825], [-0.154, 1.312, 16.084], [-0.063, 9.423, 16.235], [-0.059, 5.472, 16.558], [1.67, 7.499, 16.731], [3.114, 5.478, 17.967], [-2.887, 3.506, 18.059], [-3.035, 7.555, 18.063], [-1.378, 5.56, 18.826], [-1.101, 1.589, 18.602], [-1.2, 9.379, 18.606], [0.374, 3.599, 19.72], [-5.608, 5.479, 19.647], [0.417, 7.447, 19.661], [2.115, 9.363, 20.597], [2.077, 5.503, 20.595], [-3.999, 7.467, 20.594], [3.83, 7.433, 21.293], [-2.302, 9.377, 21.4], [-2.312, 5.524, 21.441], [-0.624, 7.441, 22.29], [-0.642, 3.58, 22.301], [5.467, 5.501, 22.16], [1.031, 5.5, 23.227], [0.99, 1.609, 23.179], [1.002, 9.412, 23.138], [-3.357, 5.504, 23.966], [2.726, 7.504, 23.845], [2.671, 3.494, 24.003]]}, "structure_relaxed_in_r2scan": {"lattice_angstrom": [[6.077, 5.808, 0.0], [-6.077, 5.808, 0.0], [-1.317, -0.074, 41.738]], "species": ["S", "S", "S", "S", "Y", "S", "Y", "Y", "S", "O", "O", "Y", "Y", "O", "O", "O", "Y", "Ga", "O", "O", "O", "O", "O", "O", "O", "O", "O", "Ga", "Ga", "Ga", "Ga", "Ga", "Ga", "Ga", "Ga", "O", "O", "O", "O", "O", "O", "O", "O", "Ga", "Ga", "Ga", "Ga", "Ga", "Ga", "Ga", "O", "Ga", "O", "O", "O", "O", "O", "O", "O", "O", "O", "O", "O", "O", "O", "O", "O", "Ga", "Ga", "Ga", "Ga", "Ga", "Ga", "Ga", "Ga", "O", "O", "O", "O", "O", "O", "O", "O", "Ga", "Ga", "Ga", "Ga", "Ga", "Ga", "Ga", "Ga", "O", "O", "O", "O", "O", "O", "O", "O", "O", "O", "O", "O", "O", "O", "O", "O", "Ga", "Ga", "Ga", "Ga", "Ga", "Ga", "Ga", "Ga", "O", "O", "O", "O", "O", "O", "O", "O", "Ga", "Ga", "Ga", "Ga", "Ga", "Ga", "Ga", "Ga", "O", "O", "O", "O", "O", "O", "O", "O", "O", "O", "O", "O", "O", "O", "O", "O", "Ga", "Ga", "Ga", "Ga", "Ga", "Ga", "Ga", "Ga", "O", "O", "O", "O", "O", "O", "O", "O", "Ga", "Ga", "Ga", "Ga", "Ga", "O", "Ga", "Ga", "Ga", "O", "O", "O", "O", "O", "O", "O", "O", "Ga", "O", "O", "Ga", "O", "Ga", "Ga", "O", "Y", "O", "O", "Y", "Y", "O", "O", "Y", "S", "S", "S", "Y", "S", "S", "S", "Y", "Y", "Y", "S", "S", "S", "Y", "Y", "Y", "S", "S", "S", "Y", "Y", "Y", "S", "S", "S", "Y", "Y", "Y"], "cartesian_positions_angstrom": [[5.72, 5.567, -17.186], [-0.294, 7.506, -16.866], [-0.286, 3.663, -16.789], [2.999, 7.779, -15.548], [1.389, 5.544, -15.322], [-3.179, 5.613, -15.3], [0.81, 9.645, -15.344], [0.801, 1.5, -15.314], [3.012, 3.343, -15.199], [-0.018, 11.297, -14.294], [-0.353, 5.642, -13.998], [-1.579, 3.832, -13.972], [-1.583, 7.341, -13.719], [-0.23, 2.276, -13.633], [0.26, 8.408, -13.592], [2.392, 5.854, -13.387], [4.543, 6.319, -13.075], [1.628, 7.412, -12.882], [3.092, 8.527, -12.69], [-1.598, 7.512, -11.306], [-1.407, 4.265, -11.154], [4.537, 4.344, -11.111], [1.561, 1.66, -11.056], [1.282, 7.392, -11.038], [-1.357, 1.527, -11.005], [1.509, 4.194, -10.975], [1.484, 10.058, -10.952], [-2.979, 3.156, -10.866], [0.062, 2.892, -10.806], [-0.046, 8.885, -10.79], [2.99, 2.991, -10.776], [-1.5, 5.904, -10.178], [-4.54, 5.892, -10.07], [1.476, 5.792, -10.044], [4.571, 5.836, -9.91], [-2.985, 5.872, -9.071], [-0.052, 5.888, -9.031], [2.996, 5.875, -8.997], [-3.017, 2.891, -8.981], [0.048, 0.041, -8.962], [-0.04, 8.717, -8.905], [0.002, 2.906, -8.893], [3.062, 2.911, -8.885], [1.53, 8.737, -7.908], [-1.525, 2.934, -7.862], [1.52, 2.933, -7.843], [-1.519, 8.741, -7.801], [-3.027, 5.749, -7.074], [-0.013, 5.754, -7.063], [3.024, 5.767, -7.034], [-4.532, 4.531, -7.016], [0.021, 11.551, -7.029], [1.509, 4.554, -6.998], [-1.525, 4.539, -6.988], [4.553, 4.563, -6.982], [1.514, 7.164, -6.901], [4.55, 7.156, -6.887], [-4.542, 7.147, -6.883], [-1.521, 7.144, -6.87], [-3.041, 5.964, -5.051], [0.004, 0.157, -5.05], [0.005, 5.966, -5.053], [3.034, 5.969, -5.045], [-3.038, 8.578, -4.931], [0.0, 2.77, -4.931], [0.0, 8.578, -4.931], [3.038, 8.578, -4.931], [-1.519, 7.369, -4.864], [1.519, 1.561, -4.864], [1.519, 7.369, -4.864], [-1.519, 1.561, -4.864], [-3.038, 4.38, -4.054], [0.0, 10.188, -4.054], [0.0, 4.38, -4.054], [3.038, 4.38, -4.054], [-1.519, 4.423, -3.02], [-4.557, 4.423, -3.02], [1.519, 4.423, -3.02], [4.557, 4.423, -3.02], [-1.519, 7.234, -2.931], [-4.557, 7.234, -2.931], [1.519, 7.234, -2.931], [4.557, 7.234, -2.931], [0.0, 7.276, -1.897], [-3.038, 7.276, -1.897], [3.038, 7.276, -1.897], [0.0, 1.469, -1.897], [-1.519, 4.288, -1.087], [1.519, 10.096, -1.087], [1.519, 4.288, -1.087], [-1.519, 10.096, -1.087], [0.0, 3.079, -1.02], [-3.038, 3.079, -1.02], [3.038, 3.079, -1.02], [0.0, 8.886, -1.02], [0.0, 5.69, -0.913], [-3.038, 5.69, -0.913], [3.038, 5.69, -0.913], [0.0, 11.498, -0.913], [-1.519, 4.504, 0.913], [-4.557, 4.504, 0.913], [1.519, 4.504, 0.913], [4.557, 4.504, 0.913], [-1.519, 7.116, 1.02], [-4.557, 7.116, 1.02], [1.519, 7.116, 1.02], [4.557, 7.116, 1.02], [0.0, 5.907, 1.087], [-3.038, 5.907, 1.087], [3.038, 5.907, 1.087], [0.0, 0.099, 1.087], [-1.519, 2.918, 1.897], [1.519, 8.726, 1.897], [1.519, 2.918, 1.897], [-1.519, 8.726, 1.897], [0.0, 2.961, 2.931], [-3.038, 2.961, 2.931], [3.038, 2.961, 2.931], [0.0, 8.769, 2.931], [0.0, 5.772, 3.02], [-3.038, 5.772, 3.02], [3.038, 5.772, 3.02], [0.0, 11.58, 3.02], [1.519, 5.814, 4.054], [-1.519, 5.814, 4.054], [4.557, 5.814, 4.054], [-4.557, 5.814, 4.054], [0.0, 2.826, 4.864], [3.038, 8.634, 4.864], [-3.038, 8.634, 4.864], [0.0, 8.634, 4.864], [1.519, 1.616, 4.931], [-1.519, 1.616, 4.931], [-1.519, 7.424, 4.931], [1.519, 7.424, 4.931], [1.517, 4.225, 5.048], [-1.517, 4.226, 5.045], [-1.517, 10.038, 5.048], [1.515, 10.043, 5.053], [-3.03, 3.054, 6.866], [-0.011, 8.862, 6.87], [3.034, 3.034, 6.886], [0.005, 3.03, 6.895], [3.035, 5.637, 6.967], [-0.007, 5.636, 6.971], [-3.028, 5.665, 6.994], [-0.002, 11.466, 7.043], [-4.549, 4.465, 7.042], [4.55, 4.442, 7.049], [-1.518, 4.436, 7.051], [1.515, 4.427, 7.059], [-0.034, 7.259, 7.804], [3.065, 7.258, 7.805], [-3.037, 7.266, 7.889], [0.01, 1.466, 7.928], [1.511, 7.277, 8.794], [4.531, 7.31, 8.916], [-1.504, 7.293, 8.924], [-4.533, 7.32, 8.964], [1.548, 10.147, 8.981], [-1.56, 10.108, 9.003], [-1.506, 4.328, 9.009], [1.505, 4.311, 9.026], [-0.002, 10.233, 9.956], [-3.025, 4.315, 10.047], [-0.006, 4.384, 10.064], [3.018, 4.285, 10.082], [1.543, 7.194, 10.651], [-0.02, 0.228, 10.829], [-1.497, 7.246, 10.862], [4.475, 7.172, 10.871], [-4.496, 7.119, 10.906], [0.077, 8.631, 10.946], [2.971, 8.504, 10.969], [2.976, 5.917, 10.97], [0.04, 6.001, 11.003], [-2.96, 5.904, 11.016], [-0.095, 2.846, 11.132], [-3.028, 8.532, 11.107], [-1.258, 7.541, 12.873], [0.279, 8.747, 12.913], [1.464, 1.462, 12.894], [4.405, 7.34, 12.928], [-0.082, 2.508, 13.032], [-0.142, 10.481, 13.387], [2.683, 8.218, 13.477], [-2.966, 8.052, 13.506], [-2.87, 4.119, 13.984], [-1.218, 5.527, 14.089], [0.233, 3.891, 14.093], [2.976, 3.808, 14.43], [4.241, 5.551, 14.545], [-4.534, 5.37, 14.718], [-2.9, 6.747, 14.838], [2.62, 7.038, 14.943], [1.493, 3.482, 15.999], [-0.13, 1.36, 16.065], [-0.1, 9.401, 16.192], [-0.132, 5.543, 16.499], [1.647, 7.505, 16.782], [3.12, 5.447, 17.838], [-2.891, 3.549, 17.938], [-3.031, 7.55, 17.983], [-1.375, 5.554, 18.83], [-1.149, 1.605, 18.628], [-1.225, 9.369, 18.654], [0.404, 3.593, 19.603], [-5.606, 5.484, 19.569], [0.45, 7.453, 19.564], [2.109, 9.381, 20.488], [2.053, 5.501, 20.527], [-4.013, 7.455, 20.496], [3.825, 7.435, 21.212], [-2.308, 9.374, 21.334], [-2.316, 5.522, 21.379], [-0.591, 7.441, 22.19], [-0.624, 3.576, 22.204], [5.49, 5.504, 22.088], [1.012, 5.496, 23.178], [1.006, 1.611, 23.106], [1.021, 9.407, 23.062], [-3.315, 5.501, 23.9], [2.749, 7.489, 23.762], [2.685, 3.51, 23.935]]}}], "notes_on_the_results": {"notes": ["in cells 1 and 2 one or more of the contact's atoms have at least four O neighbours, as in their oxide, which the mixed layer's thickness can miss; the barrier is that of this reacted interface", "in cells 1 and 2 the two interfaces together hold much more O than the semiconductor's formula gives, as the search could add and remove atoms; a real contact with less O to draw on could have another barrier", "at electron barriers under 0.31 eV the Fermi level is inside r²SCAN's own conduction band, whose electrons may hold the barrier up", "a negative interface energy may mean that the two crystals gain by reacting, or may come from where a free chemical potential was put in its range. The barrier is that of the arrangements found, and another search could give a different one", "the search could add or remove atoms at the chemical potentials given, as if from a reservoir, and the interface energy includes what that gained; had the two crystals been their only source, with pure elements left over, the same cells would give −0.78 J/m², or less if those elements reacted in turn", "the valence edge is the highest level on the k-mesh, without spin–orbit coupling, so the gap and the hole barrier may be a little over this method's converged values"]}, "run_times": ["structure search with the learned potential PET-MAD, 3 runs (224 to 229 atoms): 998 to 1,209 s each on 16 vCPUs (AMD EPYC).", "r²SCAN relaxation, 2 runs (224 to 229 atoms): 312 to 339 s each on 16 vCPUs (Intel Xeon).", "r²SCAN single point (229 atoms): 1,221 s on 60 vCPUs (Intel Xeon).", "r²SCAN single point (224 atoms): 292 s on 60 vCPUs (Intel Xeon)."]}